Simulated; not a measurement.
{"formula": "RbZn4(BO3)3", "space_group": "P2/c", "property": "point defect", "of": {"defect": "Al on Zn's site", "site": ["Zn", "4g", 0.209, 0.3348, 0.5609]}, "method": {"name": "r²SCAN supercell at one k-point, searched from several starting structures in PBEsol, corrected for its size, and set against HSE06's band edges", "program": "VASP 6.6.1, with our DFT code for the band edges and the permittivity, and pydefect 0.10.1 for the correction"}, "notes": ["Charges from +1 to −1 were calculated, in a supercell of 68 atoms whose images lie 8.5 Å apart. There, at one mean-value k-point, away from Γ, VASP relaxed twelve defect structures with PBEsol, and then, with r²SCAN, the best at each charge that the defect held. A relaxation stops, often at its first step in the second functional, once it is predicted to gain under 4 meV more in the first or 8 meV in the second, and that gain is counted. One that runs out of steps may have up to 50 meV left. The size correction (after Kumagai and Oba) uses a static permittivity of 6.7 to 8.2 by axis. Of two sites it is on the one that is lowest at a charge of +1, by 0.26 eV in PBEsol. Its other charges were started only there, and on another site its levels may differ.", "The remaining notes are on the crystal's structure and ground state.", "The gap in r²SCAN is typically 20 to 30% too narrow, by our tests."], "caution": "Some of these results are doubtful; see the notes after them.", "structure": {"cell": {"a": 6.854, "b": 5, "c": 12.696, "beta": 92.46}, "sites": [["Rb", "2e", 0, 0.2289, 0.25], ["Zn", "4g", 0.209, 0.3348, 0.5609], ["Zn", "4g", 0.487, 0.1494, 0.1246], ["B", "2f", 0.5, 0.6538, 0.25], ["B", "4g", 0.1897, 0.1531, 0.9535], ["O", "2f", 0.5, 0.3773, 0.25], ["O", "4g", 0.0436, 0.2525, 0.8914], ["O", "4g", 0.2628, 0.1057, 0.4381], ["O", "4g", 0.2737, 0.2956, 0.0378], ["O", "4g", 0.4065, 0.2087, 0.669]], "relaxed_in": "r²SCAN", "starting_structure": "a measured one from the Crystallography Open Database"}, "values": {"host_band_gap_eV": 4.76, "stable_charges": null, "transition_levels": [{"charges": "+1/0", "above_valence_band_eV": null, "below_conduction_band_eV": null}], "formation_energy_with_fermi_level_at_valence_band_top_eV": {"+1": -2.54, "0": null}, "formation_energy_with_fermi_level_in_mid_gap_eV": -0.16, "growth_for_these_energies": {"favours_the_defect": "most", "chemical_potentials_from_elements_at_0_K_eV": {"Al": -3.59, "Zn": 0.0}, "in_equilibrium_with": ["elemental Zn", "solid ZnO from the Materials Project", "solid ZnAl₂O₄ from the Materials Project"]}}, "ground_state": {"method": "r²SCAN", "program": "our DFT code", "energy_above_hull_meV_per_atom": 4, "magnetic_order": "none"}, "notes_on_the_results": {"notes": ["Aligned by the mean electrostatic potential, HSE06's valence-band top lies 0.91 eV below r²SCAN's, and its conduction-band bottom 0.41 eV above r²SCAN's, whose gap is 3.44 eV with the supercell's settings. Unless it is said below, a deep level stays put while those edges move, so its depth changes by that edge's shift.", "The level (+1/0) isn't settled: at a charge of 0, the search for a trapped electron found only one that has at most a quarter of its orbital on any one atom, and whose depth this method can't give. Such a carrier can still be a small polaron that one atom shares with its neighbours. By r²SCAN or r²SCAN+rVV10, with the self-interaction taken out, most that we examined had over two thirds of their orbital on seven atoms.", "At a charge of +1, it has 4 O at 1.72 to 1.78 Å, where Zn had 4 O at 1.90 to 1.99 Å. At a charge of −1, it has 4 O at 1.74 to 1.81 Å, where Zn had 4 O at 1.90 to 1.99 Å, and one O atom has moved 1.5 Å towards the defect's site.", "These energies put the crystal 4 meV per atom above its competing phases of other formulas, which is within the functional's error, so it is taken as level with them, which narrows the chemical potentials' range or fixes them.", "At a charge of −1 the extra electrons spread widely from each of the search's usual starting structures that settled in PBEsol, whose conduction band lies too low. So four distorted starting structures were relaxed again at a k-point where that band lies 0.86 eV higher. The lowest structure that kept those electrons localised was relaxed in r²SCAN at the usual k-point, and kept them there too.", "These further numbers aren't settled. At a charge of 0 the search for a trapped electron found one that is bound by 0.32 eV, but only 21% of it lies on its leading atom. The distortion that traps the electron costs 1.88 eV, so that its light would peak at 2.57 eV.", "At a charge of −1, but for the move of the conduction-band bottom to HSE06's, electrons are bound hardly more deeply than in the perfect crystal, if at all, and may lie on the host. So that charge isn't counted. Whether a charge more negative than 0 is stable isn't known, since that turns on an energy that this method can't give.", "These numbers aren't settled, and are only for information. The charges that came out stable are +1 and −1. With the Fermi level at the valence-band top, the formation energy came out at 2.10 eV or less at a charge of 0 and 6.61 eV at −1. A bound isn't a run's energy, but that of the next charge with a weakly bound carrier added. Counted from the valence-band top, the runs put the level (+1/−1) at 4.58 eV.", "O₂ is taken as no richer than at 1000 K and 1 bar, and all else is at 0 K. With the Fermi level less than 2.54 eV above the valence-band top its energy is below zero, so it would form until it had pushed the Fermi level back.", "Only the nearest neighbours are listed, so longer bonds may be left out. HSE06 often makes so wide a gap too narrow, by a few tenths of an eV or, in the widest, by over 2 eV, so levels may lie further from one edge or both than is given, and one just inside the true gap may be missed. The edges' error also passes into the formation energies of charged states, and of those with a shallow or localised carrier."], "on_the_method": {"known_error": "Twenty donors' levels were 0.15 eV from measured ones on average, but the seven deeper than 0.1 eV were 0.4 off and the worst 1.4; formation energies were 0.5 eV off for Schottky and Frenkel pairs, nearly all in halides, and a like calculation of neutral oxygen vacancies was 0.8 eV off."}}, "run_times": {"this_property": ["Our DFT code, r²SCAN single point (34 atoms, 24 k-points): 45 s on 4 vCPUs (Intel Xeon).", "Our DFT code, HSE06 single point with band energies (34 atoms, 18 k-points, bands at 1 k-point): 2.6 min on 16 vCPUs (Intel Xeon).", "Our DFT code, r²SCAN single point with band energies (34 atoms, 50 k-points, bands at 4 k-points): 18 s on 16 vCPUs (Intel Xeon).", "Our DFT code, r²SCAN DFPT Γ-point phonons, permittivity and Born charges with their ground state (34 atoms, 24 k-points, further k-points of its own for the field's response): 3.3 min on 16 vCPUs (Intel Xeon).", "pydefect, finite-size charge corrections, 19 runs: 2 to 4 s each on 4 vCPUs (AMD EPYC), summing to 51 s.", "Its runs, timed or not, include those on the perfect crystal, and any on an element, but not those behind its hull of competing phases."]}}